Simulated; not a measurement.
{"formula": "HgRh2Se4", "space_group": "Fd-3m", "property": "point defect", "of": {"defect": "interstitial H"}, "method": {"name": "r²SCAN supercell at one k-point, searched from several starting structures in PBEsol, corrected for its size, and set against HSE06's band edges", "program": "VASP 6.6.1, with our DFT code for the band edges and the permittivity, and pydefect 0.10.1 for the correction", "known_error": "Hydrogen's levels were 0.07 eV from measured ones on average in eight semiconductors; formation energies were 0.5 eV off for Schottky and Frenkel pairs, nearly all in halides, and a like calculation of neutral oxygen vacancies was 0.8 eV off."}, "notes": ["This method can miss carriers that trap themselves on low-spin Co in its oxides, so it may miss one on Rh here, and a shallow level may in truth be deep.", "H₂ is taken as no richer than at 1000 K and 1 bar, and all else is at 0 K.", "Only its likeliest places were calculated, so a lower one may have been missed. Only the nearest neighbours are listed, so longer bonds may be left out."], "caution": "Some of these results are doubtful; see the notes after them.", "structure": {"origin_choice": 2, "cell": {"a": 10.717}, "sites": [["Hg", "8a", 0.125, 0.125, 0.125], ["Rh", "16d", 0.5, 0.5, 0.5], ["Se", "32e", 0.268, 0.268, 0.268]], "relaxed_in": "r²SCAN", "starting_structure": "a calculated one, made by putting other elements into a structure from the Materials Project or the Crystallography Open Database and relaxing it with the learned potential PET-OMat"}, "values": {"host_band_gap_eV": 0.95, "stable_charges": [1, 0], "transition_levels": [{"charges": "+1/0", "above_valence_band_eV": 0.94, "below_conduction_band_eV": 0.01, "kind": "shallow donor"}], "formation_energy_with_fermi_level_at_valence_band_top_eV": {"+1": 1.03, "0": 1.97}, "formation_energy_with_fermi_level_in_mid_gap_eV": 1.5, "growth_for_these_energies": {"favours_the_defect": "most", "chemical_potentials_from_elements_at_0_K_eV": {"H": -0.71}, "in_equilibrium_with": ["H₂ gas at 1000 K and 1 bar"]}}, "ground_state": {"method": "r²SCAN", "program": "our DFT code", "energy_above_hull_meV_per_atom": 2, "magnetic_order": "none"}, "notes_on_the_results": {"notes": ["Charges from +1 to −1 were calculated, in a supercell of 56 atoms whose images lie 10.7 Å apart. There, at one mean-value k-point, away from Γ, VASP relaxed ten defect structures with PBEsol, and then, with r²SCAN, the best at each charge that the defect held. A relaxation stops, often at its first step in the second functional, once it is predicted to gain under 4 meV more in the first or 8 meV in the second, and that gain is counted. One that runs out of steps may have up to 50 meV left. The size correction (after Kumagai and Oba) uses a static permittivity of 19.0, from our DFT code's perturbation theory with r²SCAN. That functional gives this crystal a direct gap of only 0.50 eV, so the permittivity is a rough one, from a coarse k-mesh that avoids the points of high symmetry.", "Aligned by the mean electrostatic potential, HSE06's valence-band top lies 0.28 eV below r²SCAN's, and its conduction-band bottom 0.26 eV above r²SCAN's, whose gap is 0.40 eV with the supercell's settings. These values leave out spin–orbit coupling, which narrows the ground state's gap by 0.09 eV. Unless it is said below, a deep level stays put while those edges move, so its depth changes by that edge's shift.", "The level (+1/0) is shallow: no deeper state of its electron was found by a search that began in PBEsol, and a hydrogen-like model with a calculated band mass of 0.3 free-electron masses binds it by roughly 0.011 eV. No negative state was found to be stable in the gap (though the crossing (+1/−1) lies only 0.35 eV inside the conduction band).", "At a charge of +1, it has 1 Se at 1.56 Å and 1 Rh at 1.74 Å.", "At a charge of −1 it or the atoms near it can rearrange, but the best such structure that was found misses being stable by 0.71 eV where it comes nearest: it has 1 Hg at 1.68 Å.", "These numbers aren't settled, and are only for information. With the Fermi level at the valence-band top, the formation energy came out at 3.63 eV at a charge of −1.", "The remaining notes are on the crystal's structure and ground state.", "In r²SCAN, a gap as narrow as this crystal's is often half the real one, or less."]}, "run_times": {"this_property": ["Our DFT code, r²SCAN single point (14 atoms, 3×3×3 k-mesh): 9 s on 4 vCPUs (Intel Xeon).", "Our DFT code, HSE06 single point with band energies (14 atoms, 4×4×4 k-mesh, bands at 2 k-points): 2.0 min on 16 vCPUs (Intel Xeon).", "Our DFT code, HSE06 single point (14 atoms, 4×4×4 k-mesh): 22 s on 16 vCPUs (AMD EPYC).", "Our DFT code, r²SCAN single point with band energies (14 atoms, 4×4×4 k-mesh, bands at 4 k-points): 17 s on 4 vCPUs (Intel Xeon).", "Our DFT code, r²SCAN DFPT permittivity and Born charges with their ground state (14 atoms, 3×3×3 k-mesh): 8.6 min on 4 vCPUs (Intel Xeon).", "Our DFT code, r²SCAN DFPT Γ-point phonons with their ground state (14 atoms, 3×3×3 k-mesh): 14 min on 16 vCPUs (Intel Xeon).", "pydefect, finite-size charge corrections, 10 runs: 2 to 3 s each on 4 vCPUs (Intel Xeon), summing to 22 s.", "Its runs, timed or not, include those on the perfect crystal, and any on an element, but not those behind its hull of competing phases."]}}